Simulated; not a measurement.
{"formula": "GaSb4F13", "space_group": "I-4", "property": "spin–orbit splittings at the band edges", "method": {"name": "r²SCAN with spin–orbit coupling", "program": "dft", "known_error": "In our tests on 11 semiconductors with no atom heavier than tellurium, r²SCAN's split-off energies were typically 5% under the measured ones (in Carrier and Wei, arXiv:cond-mat/0403409), while its gaps are usually too narrow, and its spin splittings have had only one test against measurement (Sakano et al., arXiv:1205.3005)."}, "notes": ["The bands, and so the gap, were made self-consistent with spin–orbit coupling, with no atom moved.", "Coordinates of k are in the reciprocal axes of the conventional cell.", "The remaining notes are on the crystal's structure and ground state.", "The gap of a halide in r²SCAN is typically 25 to 35% too narrow, by our tests."], "values": {"r²SCAN_gap_without_the_coupling_eV": 5.13, "r²SCAN_gap_with_the_coupling_eV": 5.08, "valence_top_at": "Γ", "conduction_bottom_at": "zone-boundary point k = (1, 0, 0)", "valence_spin_splitting_meV": 0, "valence_spin_splitting_coefficient_α_eV_Å": "under 0.05", "conduction_spin_splitting_meV": 0, "conduction_spin_splitting_coefficient_α_eV_Å": 0.11}, "structure": {"cell": {"a": 9.554, "c": 6.341}, "sites": [["Ga", "2a", 0, 0, 0], ["Sb", "8g", 0.0251, 0.2979, 0.4984], ["F", "2c", 0, 0.5, 0.25], ["F", "8g", 0.0689, 0.8508, 0.6674], ["F", "8g", 0.0847, 0.3688, 0.9005], ["F", "8g", 0.0981, 0.7693, 0.2749]], "relaxed_in": "r²SCAN", "starting_structure": "a guess, made by putting other elements into another crystal's structure, and relaxing or resizing it with learned potentials"}, "ground_state": {"method": "r²SCAN", "program": "dft", "energy_above_hull_meV_per_atom": 99, "magnetic_order": "none"}, "notes_on_the_results": {"notes": ["Without the coupling, the conduction edge at the zone-boundary point k = (1, 0, 0) has three levels within 366 meV. With it, the second pair of levels there lies 332 meV higher than the first, and the third 450 meV higher. The closest fit to one threefold level has a split-off energy of 191 meV. That doesn't count as a value, since levels so far apart may be unrelated, and fit by chance.", "Without the coupling, the valence edge isn't a threefold level that lies clear of the other bands, so it gets no split-off energy.", "Spins at the valence edge: the band's two branches lie within 1 meV of each other. Near Γ they have no splitting that is linear in k, or one with a coefficient under 0.05 eV Å. The fit gives about 0.008, which is too small to be resolved here.", "Spins at the conduction edge: the band's two branches lie within 1 meV of each other. Near the zone-boundary point k = (1, 0, 0) they part by 2αk, with a linear coefficient α of 0.11 eV Å across [0 0 1] and next to nothing along it. The spins turn the opposite way to k as k goes round the point, in Dresselhaus's pattern. Their component along any one axis makes up at most 50% of their squared length, with each direction of k weighted by its splitting squared. Rashba's pattern makes up 0% of the spins' squared length, with the same weights."]}, "run_times": {"this_property": ["r²SCAN+SOC single point with band energies (18 atoms, 32 k-points, with a search for the band edges over many further k-points): 35 s on 16 vCPUs (AMD EPYC)."]}}